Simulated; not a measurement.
{"formula": "Ag5Hg4P8Cl5", "space_group": "C2/m", "property": "refractive index and optical absorption", "method": {"name": "r²SCAN by independent particles, moved to HSE06's gap, without excitons, local fields, phonons or spin–orbit coupling", "program": "dft", "known_error": "In our tests on 54 crystals with direct gaps over 1.2 eV, it missed the refractive index measured below the gap by 3% on average, while Abbe numbers were about a quarter too high, and absorption near the edge was often only half the measured."}, "notes": ["Local fields, which are strong in a molecule or a molecular ion, would lower the index most along its bonds, and can halve the birefringence. If p, d or f levels of Hg form a band edge, spin–orbit coupling mixes them, which can brighten a weak or forbidden transition, though not one that parity forbids, and can shrink the spread between polarisations.", "The onsets share the error of HSE06's gap. In our tests on 80 compounds of Cu or Ag, HSE06 missed the measured gap by 0.35 eV on average, and was usually too narrow.", "Coordinates of k are in the reciprocal axes of the conventional cell.", "The remaining notes are on the crystal's structure and ground state.", "r²SCAN puts Cu's and Ag's filled d levels too high, so such a compound's gap is typically 0.6 to 1.1 eV too narrow, and can close."], "values": {"refractive_index_at_long_wavelengths": 2.67, "electronic_permittivity": 7.14, "refractive_index_at_589_nm": 2.92, "refractive_index_at_589_nm_by_polarisation": {"perpendicular to the ab plane": 2.7, "along a": 2.99, "along b": 3.06}, "birefringence_at_long_wavelengths": 0.22, "birefringence_at_589_nm": 0.351, "abbe_number": null, "onset_of_direct_absorption_at_1_per_μm_eV": 2.55, "onset_above_band_gap_eV": 0.59, "onset_of_direct_absorption_at_10_per_μm_eV": 3.05, "direct_absorption_at_589_nm_per_μm": 0, "efficiency_of_an_ideal_solar_cell_0.5_μm_thick_by_direct_absorption_percent": 9.7}, "structure": {"cell": {"a": 14.527, "b": 11.011, "c": 6.302, "beta": 104.12}, "sites": [["Ag", "2a", 0, 0, 0], ["Ag", "4g", 0, 0.3553, 0], ["Ag", "4i", 0.2938, 0, 0.0547], ["Hg", "8j", 0.1542, 0.1716, 0.5321], ["P", "4i", 0.2595, 0, 0.6583], ["P", "4i", 0.3577, 0, 0.445], ["P", "8j", 0.0526, 0.3477, 0.4006], ["Cl", "2c", 0, 0, 0.5], ["Cl", "8j", 0.1395, 0.1656, 0.0239]], "relaxed_in": "r²SCAN", "starting_structure": "a calculated one from the Materials Project"}, "ground_state": {"method": "r²SCAN", "program": "dft", "energy_above_hull_meV_per_atom": 0, "magnetic_order": "none"}, "notes_on_the_results": {"notes": ["Every transition is moved up by 0.82 eV, which makes the least direct gap 2.25 eV, as in HSE06. The band gap in HSE06 is 1.96 eV, and without phonons nothing is absorbed between the two.", "The transition across r²SCAN's least direct gap, at the zone-boundary point k = (1, 0, −0.5), is forbidden or nearly so: its Kane energy 2|p|²/m is under 0.01 eV. The first transition at that point whose mean Kane energy is 1 eV or more lies 0.74 eV higher.", "Some polarisation reaches 1 per μm at 2.45 eV, and at 2.76 eV all of them do, a spread of 0.32 eV. The first polarisation lies along b and the last nearly perpendicular to the ab plane, 90° apart.", "Up to 9 eV, the mean ε₂, smoothed, has a peak of 11 at 4.7 eV.", "The mean index rises by 0.3110 from 656 to 486 nm, for an Abbe number of 6.2, which doesn't count, since the crystal absorbs at or near those wavelengths.", "Sunlight (AM1.5G) offers 15.5 mA/cm² above the band gap of 1.96 eV, of which a film 500 nm thick on a mirror, with no reflection at its front, absorbs 6.4 by direct transitions. With only the radiative loss of a perfect absorber with that gap, a film's efficiency would be 9.7%."]}, "run_times": {"this_property": ["HSE06 single point with band energies (22 atoms, 36 k-points, bands at 8 k-points): 67 s on 32 vCPUs (AMD EPYC).", "r²SCAN single point with independent-particle optics, 2 runs (22 atoms, 36 k-points): 34 s (1 k-point for the optics, 32 empty bands) and 20 min (92 empty bands) on 4 vCPUs (AMD EPYC).", "Together these used 2.0 vCPU-hours."]}}